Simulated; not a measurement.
{"material": "amorphous Al₆₀Si₂₃Ta₁₇ oxide", "nominal_atomic_percent": {"Al": 21.54, "O": 64.09, "Si": 8.26, "Ta": 6.1}, "how_its_cells_were_made": "The learned potential PET-MAD-S 1.6 cooled 6 melts of about 101 atoms (starting temperature 3400 to 4200 K) at 75 to 91 K/ps, with its pressure corrected to DFT's, to 45% of their starting temperature, and then to 300 K in a few ps. VASP, in r²SCAN+rVV10 without spin, then relaxed each glass's atoms and volume at 0 K. Springs kept the hot anions from pairing. So fast a quench leaves more disorder than a real glass has, and the composition may really crystallise or unmix.", "cell": "Number 3 of 6. One cell's values scatter about the glass's.", "atoms_in_the_cell": {"Al": 22, "O": 64, "Si": 8, "Ta": 6}, "structure": {"method": "A learned potential's quench, last relaxed in r²SCAN+rVV10 by our DFT code.", "cubic_cell_side_angstrom": 10.567, "positions_angstrom": {"Al": [[4.24, 6.83, 3.16], [8.2, 7.13, 7.73], [9.74, 2.99, 7.37], [4.28, 8.54, 8.45], [5.31, 3.21, 0.77], [10.37, 2.81, 4.7], [6.04, 0.91, 4.98], [2.15, 7.26, 4.52], [5.03, 3.69, 3.96], [6.17, 5.71, 1.73], [1.19, 10.48, 3.94], [2.9, 2.95, 10.28], [10.16, 7.93, 10.03], [6.25, 0.49, 7.93], [7.99, 9.74, 9.96], [7.87, 2.57, 9.33], [0.44, 10.34, 0.53], [3.01, 1.87, 4.7], [10.25, 8.15, 4.99], [4.16, 9.44, 3.87], [3.71, 0.36, 9.93], [8.68, 0.31, 5.66]], "O": [[0.62, 6.62, 9.39], [10.36, 1.3, 10.56], [3.6, 3.83, 1.24], [0.65, 6.54, 5.21], [3.97, 9.06, 10.14], [5.23, 9.92, 2.53], [10.28, 4.11, 6.0], [1.34, 3.28, 0.56], [6.0, 4.04, 5.47], [0.76, 5.69, 1.68], [1.08, 1.56, 4.59], [0.78, 2.5, 7.74], [6.54, 9.3, 0.22], [9.08, 7.0, 0.59], [8.09, 1.21, 1.84], [4.71, 10.48, 8.43], [2.83, 6.76, 0.2], [0.03, 8.64, 6.72], [0.65, 3.77, 3.41], [5.45, 4.1, 8.17], [2.86, 4.39, 9.28], [6.01, 1.75, 6.7], [4.44, 1.87, 0.04], [2.5, 8.21, 7.98], [9.53, 3.26, 9.26], [7.62, 0.65, 4.28], [7.78, 5.2, 2.21], [9.59, 9.83, 4.57], [5.6, 7.39, 1.9], [9.53, 6.12, 7.27], [4.38, 6.58, 8.71], [5.63, 8.36, 7.38], [8.82, 3.02, 3.78], [2.97, 0.13, 4.07], [5.63, 5.11, 0.11], [6.03, 3.22, 2.43], [9.58, 7.32, 3.46], [7.39, 10.2, 6.76], [3.09, 2.08, 6.43], [8.63, 8.4, 8.96], [0.46, 9.41, 9.24], [7.02, 6.17, 8.59], [7.54, 0.78, 9.12], [3.19, 3.51, 3.84], [5.56, 9.72, 5.14], [1.67, 5.5, 7.2], [3.28, 8.34, 2.54], [2.28, 10.48, 0.54], [9.43, 1.76, 6.1], [7.78, 3.25, 7.63], [2.63, 6.02, 3.33], [7.73, 7.78, 6.04], [9.19, 9.76, 0.69], [3.91, 7.75, 4.7], [9.5, 3.68, 1.16], [2.64, 1.58, 9.08], [0.73, 8.46, 0.9], [1.26, 8.74, 4.31], [7.03, 2.99, 0.19], [0.19, 0.01, 2.44], [5.18, 5.37, 3.18], [4.84, 1.89, 4.31], [7.59, 8.88, 2.6], [1.72, 0.02, 7.2]], "Si": [[2.05, 1.59, 7.54], [6.19, 8.94, 1.73], [1.13, 9.2, 7.76], [6.27, 3.41, 6.91], [0.23, 5.59, 6.47], [6.53, 8.84, 6.19], [10.41, 2.87, 0.06], [5.63, 5.53, 9.02]], "Ta": [[2.34, 6.1, 8.9], [8.82, 10.28, 2.67], [7.97, 3.08, 2.18], [9.57, 6.11, 2.07], [2.61, 8.47, 0.82], [2.05, 4.37, 2.41]]}}, "density": {"method": "The volume that VASP's r²SCAN+rVV10 gave after the learned potential's quench.", "known_error": "It was 4% from the measured density (root mean square) in 45 oxide glasses and dense films.", "g_per_cm3": 4.12}, "thermal_conductivity": {"method": "Calculated by the harmonic theory of Allen and Feldman, in r²SCAN+rVV10 without spin, by our plane-wave PAW DFT code. That relaxed the cell's atoms again at its volume, to 0.003 eV/Å, and found its force constants by perturbation theory, at 500 eV and Γ. They were interpolated to 4×4×4 wavevectors, with the long-ranged forces of the Born charges. A mode's diffusivity sums its couplings to the others by the heat flux, and we gave that sum's delta function a Gaussian's standard deviation of 1.5 meV, which is four spacings of the lower half of the modes. The modes have Bose–Einstein statistics, and the structure is frozen at every temperature. Anharmonicity, the long free paths of sound waves, any electrons' heat and a film's interfaces are left out.", "known_error": "It usually reads low, and it failed its check on films. For about 55 bulk oxide glasses at room temperature, it gave a median 0.8 of the measured value, and 0.65 to 1.1 for eight in ten. About a quarter of those were measured as diffusivities, which we multiplied by our own heat capacities. For 19 oxide and nitride films the median was 0.8 too, but that range was 0.5 to 1.6, and it predicted the changes between one laboratory's films no better than assuming none. In–Zn and In–Ga–Zn oxides read 0.45 to 0.75, and no oxide of Hf or Zr could be checked. Other temperatures are nearly unchecked, and the cold values can be much lower still, as Si₃N₄'s was at 100 K.", "at_300_k_w_per_m_k": 0.984, "along_x_y_and_z_at_300_k_w_per_m_k": [1.02, 1.03, 0.894], "by_temperature_w_per_m_k": {"100 K": 0.401, "150 K": 0.611, "200 K": 0.773, "250 K": 0.894, "300 K": 0.984, "400 K": 1.1, "500 K": 1.17, "600 K": 1.21}}, "dielectric_response": {"method": "Perturbation theory in r²SCAN+rVV10 by our DFT code, on a shifted 2×2×2 mesh, with the ions' part from the harmonic modes at Γ. One soft mode can dominate that part in a cell.", "known_error": "These weren't themselves checked against measurements. In 356 oxide cells both constants were a median 2% above those of a method in VASP, whose static constant erred by about 25% against measured oxides. That one was 1.6 to 1.8 times too high for five of nine films with much La or Zr, and only 0.4 to 0.6 of the four highest measured constants, those of Nb₂O₅, SrTa₂O₆, LaLuO₃ and a bismuth borate.", "electronic_dielectric_constant": 2.99, "static_dielectric_constant": 8.19, "mean_born_charges_e": {"Al": 2.94, "O": -1.89, "Si": 3.3, "Ta": 4.98}}, "run_times": ["r²SCAN+rVV10 relaxation, perturbation theory with a field and Allen–Feldman sums in our DFT code (100 atoms): 361 s on 16 vCPUs (AMD EPYC)."]}